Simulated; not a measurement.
{"formula": "KAmHP3O10", "space_group": "P-1", "property": "electric field gradients and quadrupole couplings", "method": {"name": "r²SCAN", "program": "dft", "known_error": "In our tests on 74 crystals, none a known magnet or with a U, 83 quadrupole couplings lay typically 10% from the measured ones, but small ones can be far off, and in four salts with nearly degenerate d orbitals Fe's Mössbauer splittings were mostly 1.6 to 3 times too large."}, "notes": ["The gradients are for atoms at rest. Vzz is the tensor's principal value of largest size. A coupling is the size of eQVzz/h, for the isotope's tabulated quadrupole moment Q (Stone, IAEA, INDC(NDS)-0833, 2021). A site's number counts its element's sites in the structure's order.", "Spin–orbit coupling is left out, which can move the gradients at and beside Am. In our tests it moved some heavy elements' by next to nothing, and Bi's in Bi₂Se₃ by over half.", "The gradients are those of the magnetic state, whose order, uneven filling of the orbitals or slight distortion can give a site a gradient or an asymmetry that the structure's symmetry forbids. Where it makes a site's atoms differ, the largest is given. An NQR line leaves out the hyperfine field of that order, which would split it.", "Our tests had no ²H. Where water or a CH₃, NH₃ or NH₄ group turns, a measured coupling is an average, and can be far smaller.", "The remaining notes are on the crystal's structure and ground state.", "Nearly all the compounds of Am from which the hull is built are copies of like elements' compounds, so a missing competing phase is likelier than usual.", "A partly filled 5f shell has several states in r²SCAN, and a calculation can end in one that is up to 0.1 eV per atom above the lowest, with another gap and another ranking of the magnetic orders. In our tests against measurement, r²SCAN bound trivalent americium too weakly, by about 0.8 eV for each Am atom, and tetravalent by 0.4. So it can make americium divalent where it really isn't.", "The ground state's moments on americium are the spins alone, without the orbital moments that spin–orbit coupling brings. In trivalent americium, the usual kind, the orbital moment cancels the spin, so americium may really have no moment.", "r²SCAN puts the filled 5f levels of americium too high and the empty ones too low, so the real gap may be much wider than r²SCAN's, as it was by 1.5 to 2 eV in our tests of three dioxides.", "The ground state's two gaps alone don't show whether spin–orbit coupling has inverted the bands.", "With spin–orbit coupling a gap in r²SCAN is usually too narrow, unless the bands are inverted, so it needn't be nearer the real one than the gap without.", "r²SCAN can choose the wrong magnetic order, or give one to a crystal that really has none."], "caution": "Some of these results are doubtful; see the notes after them.", "values": {"sites": {"K": {"Vzz_1e21_V_per_m2": -2.1, "asymmetry": 0.89, "Vzz_axis": "at 16° to its shortest bond (to O)", "isotope": "39K", "quadrupole_coupling_size_MHz": 3.06, "highest_NQR_line_MHz": 1.72}, "Am": {"Vzz_1e21_V_per_m2": null}, "H": {"Vzz_1e21_V_per_m2": 2.32, "asymmetry": 0.14, "isotope": "2H", "quadrupole_coupling_size_MHz": 0.16, "highest_NQR_line_MHz": 0.125}, "P1": {"Vzz_1e21_V_per_m2": -6.69, "asymmetry": 0.65}, "P2": {"Vzz_1e21_V_per_m2": 6.05, "asymmetry": 0.72}, "P3": {"Vzz_1e21_V_per_m2": 6.17, "asymmetry": 0.69}, "O1": {"Vzz_1e21_V_per_m2": 8.33, "asymmetry": 0.19, "isotope": "17O", "quadrupole_coupling_size_MHz": 5.16, "highest_NQR_line_MHz": 1.54}, "O2": {"Vzz_1e21_V_per_m2": 8.01, "asymmetry": 0.23, "isotope": "17O", "quadrupole_coupling_size_MHz": 4.96, "highest_NQR_line_MHz": 1.47}, "O3": {"Vzz_1e21_V_per_m2": 8.52, "asymmetry": 0.24, "isotope": "17O", "quadrupole_coupling_size_MHz": 5.28, "highest_NQR_line_MHz": 1.57}, "O4": {"Vzz_1e21_V_per_m2": 8.21, "asymmetry": 0.17, "isotope": "17O", "quadrupole_coupling_size_MHz": 5.08, "highest_NQR_line_MHz": 1.52}, "O5": {"Vzz_1e21_V_per_m2": 11.2, "asymmetry": 0.87, "isotope": "17O", "quadrupole_coupling_size_MHz": 6.92, "highest_NQR_line_MHz": 1.87}, "O6": {"Vzz_1e21_V_per_m2": 12.6, "asymmetry": 0.5, "isotope": "17O", "quadrupole_coupling_size_MHz": 7.8, "highest_NQR_line_MHz": 2.24}, "O7": {"Vzz_1e21_V_per_m2": 13.5, "asymmetry": 0.29, "isotope": "17O", "quadrupole_coupling_size_MHz": 8.35, "highest_NQR_line_MHz": 2.46}, "O8": {"Vzz_1e21_V_per_m2": 8.01, "asymmetry": 0.26, "isotope": "17O", "quadrupole_coupling_size_MHz": 4.96, "highest_NQR_line_MHz": 1.47}, "O9": {"Vzz_1e21_V_per_m2": 8.56, "asymmetry": 0.3, "isotope": "17O", "quadrupole_coupling_size_MHz": 5.3, "highest_NQR_line_MHz": 1.56}, "O10": {"Vzz_1e21_V_per_m2": 8.55, "asymmetry": 0.24, "isotope": "17O", "quadrupole_coupling_size_MHz": 5.29, "highest_NQR_line_MHz": 1.57}}}, "structure": {"cell": {"a": 7.009, "b": 7.829, "c": 8.57, "alpha": 73.45, "beta": 73.49, "gamma": 82.84}, "sites": [["K", "2i", 0.2086, 0.2222, 0.0381], ["Am", "2i", 0.2209, 0.1321, 0.5146], ["H", "2i", 0.3145, 0.6961, 0.0797], ["P", "2i", 0.1487, 0.54, 0.6399], ["P", "2i", 0.3293, 0.7292, 0.8158], ["P", "2i", 0.3324, 0.8069, 0.3404], ["O", "2i", 0.0399, 0.3478, 0.3328], ["O", "2i", 0.1396, 0.9255, 0.3676], ["O", "2i", 0.1368, 0.3423, 0.6779], ["O", "2i", 0.1947, 0.888, 0.7631], ["O", "2i", 0.2579, 0.6412, 0.0094], ["O", "2i", 0.2766, 0.6038, 0.4492], ["O", "2i", 0.2857, 0.5667, 0.7504], ["O", "2i", 0.4189, 0.7972, 0.1624], ["O", "2i", 0.4509, 0.2451, 0.2413], ["O", "2i", 0.4671, 0.8654, 0.425]], "relaxed_in": "r²SCAN", "starting_structure": "a guess, made by putting other elements into another crystal's structure, with its cell estimated from like compounds, by learned potentials and a fit to DFT's volumes"}, "ground_state": {"method": "r²SCAN", "program": "dft", "energy_above_hull_meV_per_atom": 0, "magnetic_order": "ferromagnetic", "kind_of_order_is_decided_in_this_method": false}, "notes_on_the_results": {"notes": ["In 10²¹ V/m², Vzz comes out as +14.6 (asymmetry 0.66) at Am. That isn't given as a value, since the f shell may be partly filled, and this calculation can't be relied on for which of its orbitals are filled.", "Where the asymmetry is near 1, Vzz's sign and axis say little.", "The remaining notes are on the crystal's structure and ground state.", "The magnetic order is undecided, since the lowest states are too close to rank with confidence.", "The magnetic order is in doubt, since the runs that ranked the orders may have filled the orbitals differently."]}, "run_times": {"this_property": ["r²SCAN single point with electric field gradients (32 atoms, 100 k-points, spin-polarised): 19 min on 16 vCPUs (Intel Xeon)."]}}